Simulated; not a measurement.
{"formula": "La8CoIrPd2", "space_group": "P2/m", "property": "electric field gradients and quadrupole couplings", "method": {"name": "r²SCAN", "program": "our DFT code", "known_error": "These runs use's own PAW data, which differ from the ground state's."}, "notes": ["The gradients are for atoms at rest. Vzz is the tensor's principal value of largest size. A coupling is the size of eQVzz/h, for the isotope's tabulated quadrupole moment Q (Stone, IAEA, INDC(NDS)-0833, 2021). A site's number counts its element's sites in the structure's order.", "Spin–orbit coupling is left out, which can move the gradients at and beside Ir. In our tests it moved some heavy elements' by next to nothing, and Bi's in Bi₂Se₃ by over half.", "The remaining notes are on the crystal's structure and ground state.", "r²SCAN puts the magnetic metals Cr, Fe and Co too low in energy beside many of their compounds, so one that has been made can seem unstable, most of all where that element is among its competing phases."], "caution": "Some of these results are doubtful; see the notes after them.", "values": {"sites": {"La1": {"Vzz_1e21_V_per_m2": 8.54, "asymmetry": 0.39, "isotope": "139La", "quadrupole_coupling_size_MHz": 42.6, "highest_NQR_line_MHz": 8.98}, "La2": {"Vzz_1e21_V_per_m2": 7.93, "asymmetry": 0.51, "isotope": "139La", "quadrupole_coupling_size_MHz": 39.5, "highest_NQR_line_MHz": 8.24}, "La3": {"Vzz_1e21_V_per_m2": 5.54, "asymmetry": 0.71, "isotope": "139La", "quadrupole_coupling_size_MHz": 27.6, "highest_NQR_line_MHz": 5.6}, "Co": {"Vzz_1e21_V_per_m2": 4.34, "asymmetry": 0.35, "isotope": "59Co", "quadrupole_coupling_size_MHz": 44.0, "highest_NQR_line_MHz": 9.31}, "Ir": {"Vzz_1e21_V_per_m2": -22.4, "asymmetry": 0.9, "Vzz_axis": "at 60° to its shortest bond (to La)", "isotope": "191Ir", "quadrupole_coupling_size_MHz": 442, "highest_NQR_line_MHz": 249}, "Pd": {"Vzz_1e21_V_per_m2": -16.9, "asymmetry": 0.45, "isotope": "105Pd", "quadrupole_coupling_size_MHz": 270, "highest_NQR_line_MHz": 78.0}}}, "structure": {"cell": {"a": 6.177, "b": 8.8, "c": 7.032, "beta": 94.89}, "sites": [["La", "2m", 0.3947, 0, 0.2383], ["La", "2n", 0.4037, 0.5, 0.2405], ["La", "4o", 0.1068, 0.2411, 0.7736], ["Co", "1a", 0, 0, 0], ["Ir", "1b", 0, 0.5, 0], ["Pd", "2l", 0.5, 0.2497, 0.5]], "relaxed_in": "r²SCAN", "starting_structure": "a calculated one from the Alexandria database"}, "ground_state": {"method": "r²SCAN", "program": "our DFT code", "energy_above_hull_meV_per_atom": 80, "magnetic_order": "none"}, "notes_on_the_results": {"notes": ["By Löwdin's projections in our DFT code, Ir's d orbitals hold 8.04 electrons, and dxy + dx²−y² − (dxz + dyz)/2 − dz² is −0.02, with z along the axis of Vzz. These counts move charge from anions to cations, so they compare only between sites with like neighbours, and to about 0.03 electron. A positive imbalance makes Vzz more positive, but uneven p orbitals, which aren't counted, often outweigh it.", "The gradient at Pd is what is left of large parts that cancel. In our repeats of gradients over 0.3 × 10²¹ V/m² that passed our other checks, our DFT code's and VASP's sizes differed by over a quarter at 3 of 36 sites of Pd.", "The gradient at Ir is less sure than the known error says.", "At La1, La2, La3, Co and Pd, a coarser mesh of k-points may change the gradient by up to a quarter, or by 0.04 × 10²¹ V/m² where it is small.", "Where the asymmetry is near 1, Vzz's sign and axis say little."]}, "run_times": {"this_property": ["Our DFT code, r²SCAN single point with electric field gradients (12 atoms, 540 k-points): 53 s on 16 vCPUs (Intel Xeon).", "Our DFT code, r²SCAN single point with electric field gradients on a coarser k-mesh as a check (12 atoms, 224 k-points): 2.5 min on 4 vCPUs (Intel Xeon).", "Our DFT code, r²SCAN single point (12 atoms, 224 k-points): 55 s on 16 vCPUs (Intel Xeon).", "Together these used 39 vCPU-minutes."]}}